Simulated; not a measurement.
{"formula": "Ag2ScAsSe4", "space_group": "Imma", "property": "electric field gradients and quadrupole couplings", "method": {"name": "r²SCAN", "program": "dft", "known_error": "In our tests on 74 crystals, 83 quadrupole couplings of various elements lay typically 10% from the measured ones, and within 25% four times in five, though small ones can be far off."}, "notes": ["The gradients are for atoms at rest. Vzz is the tensor's principal value of largest size. A coupling is the size of eQVzz/h, for the isotope's tabulated quadrupole moment Q (Stone, IAEA, INDC(NDS)-0833, 2021). A site's number counts its element's sites in the structure's order.", "The remaining notes are on the crystal's structure and ground state.", "r²SCAN puts Cu's and Ag's filled d levels too high, so such a compound's gap is typically 0.6 to 1.1 eV too narrow, and can close."], "caution": "Some of these results are doubtful; see the notes after them.", "structure": {"cell": {"a": 7.867, "b": 7.882, "c": 11.195}, "sites": [["Ag", "4a", 0, 0, 0], ["Ag", "4c", 0.25, 0.25, 0.25], ["Sc", "4b", 0, 0, 0.5], ["As", "4d", 0.25, 0.25, 0.75], ["Se", "8h", 0, 0.0091, 0.7443], ["Se", "8i", 0.2388, 0.25, 0.5076]], "relaxed_in": "r²SCAN", "starting_structure": "a calculated one from the Alexandria database"}, "values": {"sites": {"Ag1": {"Vzz_1e21_V_per_m2": 0.58, "asymmetry": 0.95}, "Ag2": {"Vzz_1e21_V_per_m2": 0.74, "asymmetry": 0.41}, "Sc": {"Vzz_1e21_V_per_m2": -0.78, "asymmetry": 0.56, "isotope": "45Sc", "quadrupole_coupling_size_MHz": 4.16, "highest_NQR_line_MHz": 0.862}, "As": {"Vzz_1e21_V_per_m2": 1.9, "asymmetry": 0.88, "Vzz_axis": "at 52° to its shortest bond (to Se)", "isotope": "75As", "quadrupole_coupling_size_MHz": 14.3, "highest_NQR_line_MHz": 8.02}, "Se1": {"Vzz_1e21_V_per_m2": -19.3, "asymmetry": 0.12}, "Se2": {"Vzz_1e21_V_per_m2": 18.5, "asymmetry": 0.06}}}, "ground_state": {"method": "r²SCAN", "program": "dft", "energy_above_hull_meV_per_atom": 62, "magnetic_order": "none"}, "notes_on_the_results": {"notes": ["By Löwdin's projections, As's p orbital along the axis of Vzz holds 0.88 electrons, and the two across it 0.90 each on average. These counts move charge from anions to cations, so they compare only between sites with like neighbours, and to about 0.03 electron. In our tests an imbalance of under 0.2 electron followed the gradient poorly.", "Where the asymmetry is near 1, Vzz's sign and axis say little."]}, "run_times": {"this_property": ["r²SCAN single point with electric field gradients (16 atoms, 300 k-points): 15 s on 16 vCPUs (AMD EPYC).", "r²SCAN single point (16 atoms, 300 k-points): 24 s on 16 vCPUs (AMD EPYC).", "Together these used 10 vCPU-minutes."]}}